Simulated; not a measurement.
{"formula": "Zr3Pt4Sb4", "space_group": "I-42m", "property": "effective masses", "method": {"name": "r²SCAN without spin–orbit coupling or phonons, as the bare bands' conductivity masses, averaged over each edge's carriers at 300 K", "program": "The DFT code and BoltzTraP2 26.3.1", "known_error": "In our tests against HSE06 with spin–orbit coupling, r²SCAN's mean masses were 8% off for the electrons of 12 semiconductors and 13% off for the holes of nine, which were mostly too light."}, "notes": ["A carrier's mass is the harmonic mean over directions.", "The distance to the next band is the least at one k-point, among the states within 0.1 eV of the edge.", "Spin–orbit coupling on its heavy atoms can change the masses markedly.", "Coordinates of k are in the reciprocal axes of the conventional cell.", "The remaining notes are on the crystal's structure and ground state.", "The gap in r²SCAN is typically 20 to 30% too narrow, by our tests.", "With spin–orbit coupling a gap in r²SCAN is usually too narrow, so it needn't be nearer the real one than the gap without."], "caution": "Some of these results are doubtful; see the notes after them.", "structure": {"cell": {"a": 6.381, "c": 12.537}, "sites": [["Zr", "2a", 0, 0, 0], ["Zr", "4d", 0, 0.5, 0.25], ["Pt", "8i", 0.2355, 0.2355, 0.1307], ["Sb", "4c", 0, 0.5, 0], ["Sb", "4e", 0, 0, 0.2659]], "relaxed_in": "r²SCAN", "starting_structure": "a calculated one from the Open Quantum Materials Database"}, "values": {"electron_mass_mₑ": 0.67, "electron_masses_by_direction_mₑ": {"in the ab plane": 0.59, "along c": 0.92}, "electron_density_of_states_mass_mₑ": 0.65, "effective_density_of_conduction_states_at_300_K_per_cm3": 1.3e+19, "conduction_bottom_at": "zone-boundary point k = (0, 0, 1)", "distance_to_the_next_conduction_band_eV": 0.04, "hole_mass_mₑ": 0.56, "hole_masses_by_direction_mₑ": {"in the ab plane": 0.38, "along c": 8.4}, "hole_density_of_states_mass_mₑ": 1.8, "effective_density_of_valence_states_at_300_K_per_cm3": 6.1e+19, "valence_top_at": "zone-boundary point k = (0.5, 0.5, 0.5)", "distance_to_the_next_valence_band_eV": 0.05}, "ground_state": {"method": "r²SCAN", "program": "dft", "energy_above_hull_meV_per_atom": 0, "magnetic_order": "none"}, "notes_on_the_results": {"notes": ["With spin–orbit coupling the valence top is at Γ, so the holes' masses may differ from these."]}, "run_times": {"this_property": ["r²SCAN single point with band energies, 2 runs (11 atoms, 36 k-points): 15 s (bands at 1 k-point) and 26 s (bands at 27 k-points) on 4 vCPUs (AMD EPYC).", "r²SCAN single point with band energies, 5 runs (11 atoms, 36 k-points): from 25 s (bands at 255 k-points) to 42 s (bands at 320 k-points) on 16 vCPUs (AMD EPYC), summing to 2.5 min.", "BoltzTraP2, band interpolation and Boltzmann transport (11 atoms, 8 bands, 659 irreducible k-points): 15 s on 4 vCPUs (AMD EPYC).", "Together these used 44 vCPU-minutes."]}}